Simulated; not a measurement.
{"material": "Pt(001) on MgGa₂O₄(001) (spinel structure)", "family": "metal films on oxides and halides", "design": {"metal": "Pt(001)", "substrate": "MgGa2O4(001)"}, "interface": "Pt(001) on MgGa₂O₄(001) (spinel structure)", "metal_structure": "fcc", "model": "A clean film on a clean face, at 0 K. It is strained to a common cell with at least six of its atoms to a layer, and never to a smaller one or a multiple of that, even where the two lattices match, so it usually meets the face at many different sites. The work of adhesion is the work to part them, or twice the metal's surface energy if that is less. The contact angle follows from it by the Young–Dupré equation.", "method": "r²SCAN+rVV10 with PAW at 450 eV, in the DFT code. The learned potential PET-MAD searched for the face's reconstruction and the film's placing, and DFT relaxed the lowest that it found, with the ceramic's lower half held and the film's outer layers rigid. There is no dipole correction. Each material's crystal and surface energy, and an insulator's band edges, were calculated once beforehand, and aren't among this design's timed runs.", "check_against_measurements": {"summary": "The work of adhesion was compared with published wetting, mostly read at second hand (Harding 1970, Ogino 1973, Li 1992, Gladkikh 2015, and others). Nearly all is of liquid drops, whose works were divided by 0.78, the median ratio of the liquids' measured tensions to the calculated surface energies. On 46 pairs, changes were 0.73 J/m² off, against 0.84 for predicting none, but changes of substrate alone were no better than predicting none, and Fe, Co and Ni on silica came out about 1 J/m² too low. So the least change is supported only for a change of metal. A single contact angle, fitted to all pairs, does better, at 0.60. Pairs that reacted in the laboratory were left out, though some are allowed here, such as Ti on MgO. The angle was not scored, and the height and the barrier are unchecked. Three pairs that were found later, on Y₂O₃ and BaTiO₃, were missed by 0.4 to 0.6 J/m², and leave those figures nearly as they are. Only 16 of the listed crystals were compared, so the rest are unchecked, as are films of Sb, Bi and compounds.", "properties": {"work of adhesion": {"bar": "missed, with an error in a change of 0.73 J/m² where at most 0.45 was allowed, and 73% of signs right where 80% were needed", "least_change_taken_as_resolved": "0.8 J/m²"}}, "failed": {"a work of adhesion's change between two substrates": "an error in a change of 0.68 J/m², against a bar of 0.45 and 0.60 for predicting no change"}}, "warnings": ["This face is polar, so half of its outermost plane was moved to the slab's other side. A real one may be compensated otherwise."], "work_of_adhesion_J_per_m2": 1.13, "work_to_part_J_per_m2": 1.13, "work_to_part_before_sides_relax_J_per_m2": 1.63, "work_to_part_by_PET_MAD_J_per_m2": 0.66, "given_back_as_sides_relax_J_per_m2": {"film": 0.22, "ceramic": 0.28}, "contact_angle_degrees": 123, "metal_surface_energy_J_per_m2": 2.5, "ceramic_surface_energy_mean_of_both_faces_J_per_m2": 1.37, "first_layer_above_highest_ceramic_atom_angstrom": 2.19, "first_layer_to_nearest_ceramic_atom": {"Pt–Mg": {"least_angstrom": 2.76, "mean_angstrom": 3.49, "film_atoms": 9, "film_atoms_near_the_least": 2, "near_means_within_angstrom": 0.35}, "Pt–O": {"least_angstrom": 2.14, "mean_angstrom": 2.66, "film_atoms": 9, "film_atoms_near_the_least": 4, "near_means_within_angstrom": 0.35}, "Pt–Ga": {"least_angstrom": 2.55, "mean_angstrom": 3.05, "film_atoms": 9, "film_atoms_near_the_least": 5, "near_means_within_angstrom": 0.35}}, "in_the_top_angstrom_of_a_cell_of_the_bare_face": "8 O, 3 Mg and 4 Ga", "area_angstrom2": 69.2, "film_principal_strains": [-0.0009, -0.0009], "angle_as_laid_between_film_shortest_in_plane_bond_and_face_shortest_repeat_degrees": 0.0, "k_mesh": [3, 3, 1], "electron_barrier_with_HSE06_edges_eV": 2.19, "ceramic_HSE06_gap_on_its_mesh_eV": 5.2, "barrier_range_over_the_middle_atoms_eV": 0.42, "barrier_definition": "The bulk's HSE06 conduction edge, lined up on the electrostatic potential at the slab's middle atoms, less the slab's r²SCAN+rVV10 Fermi level. The range is the span of those atoms' line-ups. That span is between single sites of a thin, relaxed slab, and isn't the mean's error. In 173 test designs the innermost atoms alone moved the mean by at most about 0.25 eV.", "bulk_HSE06_and_r2SCAN_edges_seconds_on_16_CPUs": 27, "structure_relaxed_by_PET_MAD": {"cell_angstrom": [[5.883, 5.883, 0.0], [-5.883, 5.883, 0.0], [0.0, 0.0, 25.79]], "elements": ["Mg", "O", "O", "O", "O", "Ga", "Ga", "Ga", "Ga", "O", "O", "O", "O", "Mg", "Mg", "O", "O", "O", "O", "Ga", "Ga", "Ga", "Ga", "O", "O", "O", "O", "Mg", "Mg", "O", "O", "O", "O", "Ga", "Ga", "Ga", "Ga", "O", "O", "O", "O", "Mg", "Mg", "O", "O", "O", "O", "Ga", "Ga", "Ga", "Ga", "O", "O", "O", "O", "Mg", "Pt", "Pt", "Pt", "Pt", "Pt", "Pt", "Pt", "Pt", "Pt", "Pt", "Pt", "Pt", "Pt", "Pt", "Pt", "Pt", "Pt", "Pt", "Pt", "Pt", "Pt", "Pt", "Pt", "Pt", "Pt", "Pt", "Pt", "Pt", "Pt", "Pt", "Pt", "Pt", "Pt", "Pt", "Pt", "Pt"], "positions_angstrom": [[-1.439, 1.466, 5.757], [0.004, 5.614, 5.52], [-0.006, 11.727, 5.5], [0.004, 2.979, 5.5], [-0.006, 9.092, 5.522], [-1.426, 10.294, 5.784], [-1.409, 4.402, 5.764], [1.422, 4.412, 5.784], [1.407, 10.305, 5.764], [3.06, 5.731, 5.735], [-3.066, 5.73, 5.709], [2.822, 3.096, 5.731], [-2.819, 3.093, 5.712], [1.44, 1.476, 5.753], [-0.002, 7.354, 6.497], [1.621, 4.428, 7.716], [-4.273, 4.397, 7.688], [4.261, 4.395, 7.716], [-1.611, 4.428, 7.688], [-2.91, 8.828, 7.816], [2.905, 8.835, 7.774], [-2.906, 5.873, 7.773], [2.908, 5.879, 7.814], [-1.558, 7.348, 7.798], [4.197, 7.361, 7.781], [-4.199, 7.348, 7.779], [1.556, 7.36, 7.799], [-0.0, 10.296, 8.787], [-0.0, 4.412, 8.787], [-2.957, 8.631, 9.801], [2.927, 8.704, 9.738], [-2.928, 5.996, 9.731], [2.898, 6.084, 9.811], [-4.443, 7.356, 9.73], [1.435, 7.36, 9.756], [-1.46, 7.318, 9.783], [-1.466, 1.501, 9.742], [-0.036, 2.84, 9.97], [0.009, 8.648, 9.88], [-0.002, 0.183, 9.835], [-0.006, 5.984, 10.023], [2.931, 5.89, 11.854], [-2.953, 4.412, 10.892], [-1.35, 7.488, 11.783], [-1.353, 1.326, 11.761], [1.343, 1.557, 11.828], [1.351, 7.262, 11.967], [0.051, 11.759, 11.817], [-0.122, 5.904, 12.008], [-0.115, 2.9, 11.963], [0.022, 8.866, 11.842], [1.372, 4.402, 12.164], [1.203, 10.307, 11.704], [-1.449, 10.292, 12.092], [-1.375, 4.394, 12.101], [2.915, 2.911, 11.852], [1.407, 12.231, 14.179], [3.496, 10.24, 14.069], [-0.488, 14.171, 14.478], [-0.621, 10.201, 14.153], [1.474, 8.202, 14.047], [-2.44, 12.223, 14.564], [3.434, 14.071, 14.551], [5.414, 12.163, 14.51], [1.544, 16.091, 14.291], [1.474, 14.113, 16.37], [3.376, 12.07, 16.353], [5.401, 10.203, 16.376], [-0.405, 12.094, 16.356], [1.501, 10.154, 15.874], [3.391, 8.317, 16.36], [-2.454, 10.2, 16.374], [-0.415, 8.305, 16.357], [1.481, 6.302, 16.378], [1.491, 12.155, 18.327], [3.452, 10.194, 18.327], [-0.47, 14.116, 18.327], [-0.47, 10.194, 18.327], [1.491, 8.233, 18.327], [-2.431, 12.155, 18.327], [3.452, 14.116, 18.327], [5.413, 12.155, 18.327], [1.491, 16.078, 18.327], [1.491, 14.117, 20.29], [3.452, 12.156, 20.29], [5.413, 10.194, 20.29], [-0.47, 12.156, 20.29], [1.491, 10.194, 20.29], [3.452, 8.233, 20.29], [-2.431, 10.194, 20.29], [-0.47, 8.233, 20.29], [1.491, 6.272, 20.29]]}, "structure_relaxed_by_DFT": {"cell_angstrom": [[5.883, 5.883, 0.0], [-5.883, 5.883, 0.0], [0.0, 0.0, 25.79]], "elements": ["Mg", "O", "O", "O", "O", "Ga", "Ga", "Ga", "Ga", "O", "O", "O", "O", "Mg", "Mg", "O", "O", "O", "O", "Ga", "Ga", "Ga", "Ga", "O", "O", "O", "O", "Mg", "Mg", "O", "O", "O", "O", "Ga", "Ga", "Ga", "Ga", "O", "O", "O", "O", "Mg", "Mg", "O", "O", "O", "O", "Ga", "Ga", "Ga", "Ga", "O", "O", "O", "O", "Mg", "Pt", "Pt", "Pt", "Pt", "Pt", "Pt", "Pt", "Pt", "Pt", "Pt", "Pt", "Pt", "Pt", "Pt", "Pt", "Pt", "Pt", "Pt", "Pt", "Pt", "Pt", "Pt", "Pt", "Pt", "Pt", "Pt", "Pt", "Pt", "Pt", "Pt", "Pt", "Pt", "Pt", "Pt", "Pt", "Pt"], "positions_angstrom": [[-1.439, 1.466, 5.757], [0.004, 5.614, 5.52], [-0.006, 11.727, 5.5], [0.004, 2.979, 5.5], [-0.006, 9.092, 5.522], [-1.426, 10.294, 5.784], [-1.409, 4.402, 5.764], [1.422, 4.412, 5.784], [1.407, 10.305, 5.764], [3.06, 5.731, 5.735], [-3.066, 5.73, 5.709], [2.822, 3.096, 5.731], [-2.819, 3.093, 5.712], [1.44, 1.476, 5.753], [-0.002, 7.354, 6.497], [1.621, 4.428, 7.716], [-4.273, 4.397, 7.688], [4.261, 4.395, 7.716], [-1.611, 4.428, 7.688], [-2.91, 8.828, 7.816], [2.905, 8.835, 7.774], [-2.906, 5.873, 7.773], [2.908, 5.879, 7.814], [-1.558, 7.348, 7.798], [4.197, 7.361, 7.781], [-4.199, 7.348, 7.779], [1.556, 7.36, 7.799], [0.0, 10.296, 8.787], [0.0, 4.412, 8.787], [-2.948, 8.636, 9.785], [2.93, 8.704, 9.732], [-2.925, 5.997, 9.725], [2.906, 6.078, 9.799], [-4.441, 7.355, 9.725], [1.44, 7.361, 9.764], [-1.455, 7.323, 9.777], [-1.46, 1.495, 9.738], [-0.042, 2.838, 9.937], [0.012, 8.655, 9.869], [0.002, 0.176, 9.823], [-0.012, 5.985, 9.994], [2.939, 5.895, 11.836], [-2.944, 4.412, 10.879], [-1.346, 7.488, 11.771], [-1.343, 1.323, 11.75], [1.347, 1.566, 11.77], [1.351, 7.267, 11.906], [0.076, 11.765, 11.815], [-0.121, 5.901, 11.981], [-0.107, 2.905, 11.934], [0.041, 8.865, 11.836], [1.375, 4.403, 12.113], [1.225, 10.308, 11.714], [-1.427, 10.292, 12.057], [-1.369, 4.388, 12.068], [2.921, 2.908, 11.828], [1.404, 12.206, 14.216], [3.509, 10.212, 14.09], [-0.489, 14.133, 14.438], [-0.642, 10.183, 14.145], [1.451, 8.188, 14.09], [-2.459, 12.193, 14.522], [3.411, 14.064, 14.496], [5.4, 12.148, 14.478], [1.516, 16.081, 14.252], [1.463, 14.108, 16.327], [3.373, 12.065, 16.309], [5.396, 10.183, 16.324], [-0.43, 12.082, 16.31], [1.486, 10.15, 15.97], [3.386, 8.299, 16.305], [-2.468, 10.181, 16.328], [-0.436, 8.288, 16.3], [1.467, 6.281, 16.33], [1.474, 12.143, 18.243], [3.436, 10.182, 18.243], [-0.486, 14.104, 18.243], [-0.486, 10.182, 18.243], [1.474, 8.221, 18.243], [-2.448, 12.143, 18.243], [3.436, 14.104, 18.243], [5.397, 12.143, 18.243], [1.474, 16.065, 18.243], [1.474, 14.104, 20.206], [3.436, 12.143, 20.206], [5.397, 10.182, 20.206], [-0.486, 12.143, 20.206], [1.474, 10.182, 20.206], [3.436, 8.221, 20.206], [-2.448, 10.182, 20.206], [-0.486, 8.221, 20.206], [1.474, 6.26, 20.206]]}, "run_times": ["search of a film's placings with PET-MAD (92 atoms): 57 s on 16 vCPUs (AMD EPYC).", "r²SCAN+rVV10 relaxation of a slab, 5 runs (36 to 92 atoms): 28 to 450 s each on 16 vCPUs (AMD EPYC, Intel Xeon).", "r²SCAN+rVV10 levels of a slab (92 atoms): 72 s on 16 vCPUs (AMD EPYC)."]}